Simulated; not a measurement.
{"formula": "LaGaTiO5", "space_group": "C2/c", "property": "lattice thermal conductivity", "of": {"temperature_K": 300}, "method": {"name": "harmonic phonons by finite displacements in r²SCAN", "program": "Our DFT code for the forces and phonopy 4.13 for the interpolation, with our own scripts for the force constants and sums", "known_error": "In our tests of r²SCAN, 11 of 136 crystals with a measured structure had an imaginary mode, and in 7 crystals whose lowest mode was at 20i to 73i cm⁻¹, VASP's lay within 9 cm⁻¹ of it."}, "notes": ["Wavevectors q are in the reciprocal axes of the conventional cell.", "The remaining notes are on the crystal's structure and ground state.", "In a wide-gap oxide of Ti, V, Nb, Ta, Mo or W, the gap in r²SCAN is typically 0 to 15% below the measured edge of absorption, by our tests."], "structure": {"cell": {"a": 6.709, "b": 9.115, "c": 7.216, "beta": 112.3}, "sites": [["La", "4e", 0, 0.3304, 0.25], ["Ga", "4e", 0, 0.6842, 0.25], ["Ti", "4a", 0, 0, 0], ["O", "4e", 0, 0.0655, 0.25], ["O", "8f", 0.1034, 0.2029, 0.5965], ["O", "8f", 0.1937, 0.4435, 0.9256]], "relaxed_in": "r²SCAN", "starting_structure": "a calculated one from the Alexandria database"}, "values": {"conductivity_W_per_m_K": null}, "ground_state": {"method": "r²SCAN", "program": "our DFT code", "energy_above_hull_meV_per_atom": 30, "magnetic_order": "none"}, "notes_on_the_results": {"notes": ["No conductivity was calculated, since the Boltzmann equation needs every phonon to be real.", "There are imaginary modes at 1 of the 7 wavevectors that were calculated. The lowest calculated mode is 27i cm⁻¹ at q = (0, 1/2, 0). It has 66% of its kinetic energy on La, 15% on O and 11% on Ti, and moves the atoms mostly along c. La moves furthest. So the crystal would distort at 0 K, unless zero-point motion prevents it. Heat can make such a structure stable, which harmonic phonons can't show."]}, "run_times": {"this_property": ["Our DFT code, r²SCAN single point, 2 runs (16 atoms): 25 s (96 k-points) and 49 s (80 k-points) on 4 vCPUs (Intel Xeon).", "Our DFT code, r²SCAN single point, 135 runs: from 7 s (16 atoms, 96 k-points) to 37 s (64 atoms, 20 k-points) on 16 vCPUs (AMD EPYC), summing to 44 min.", "Our DFT code, r²SCAN DFPT permittivity and Born charges with their ground state (16 atoms, 48 k-points, further k-points of its own for the field's response): 16 s on 16 vCPUs (AMD EPYC).", "phonopy, phonon spectrum and thermal properties from given force constants (16 atoms): 6 s on 4 vCPUs (AMD EPYC).", "phonopy, phonon density of states from given force constants (16 atoms): 3 s on 4 vCPUs (AMD EPYC).", "Together these used 12 vCPU-hours."]}}